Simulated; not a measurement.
{"formula": "TaNi2Zn", "space_group": "Fm-3m", "property": "plasma frequency and Fermi velocity", "method": {"name": "r²SCAN", "program": "The DFT code and BoltzTraP2 26.3.1", "known_error": "In our tests on 28 metals, its plasma frequencies missed the measured ones by 13% in the median and were mostly too high, most of all in the magnets Fe and FeSn, at 1.7 and 2.6 times the measured."}, "notes": ["BoltzTraP2 interpolated the bands from 328 irreducible k-points. The sums over the Fermi surface are at 300 K, without spin–orbit coupling. The plasma frequency is Drude's, unscreened. All electrons are taken to have one mean free path λ, which isn't calculated. Correlations that make electrons heavier are left out."], "values": {"plasma_frequency_eV": 4.41, "rms_fermi_velocity_1e5_m_per_s": 3.39, "resistivity_times_mean_free_path_1e-16_ohm_m2": 9.26}, "structure": {"cell": {"a": 5.899}, "sites": [["Ta", "4a", 0, 0, 0], ["Ni", "8c", 0.25, 0.25, 0.25], ["Zn", "4b", 0.5, 0.5, 0.5]], "relaxed_in": "r²SCAN", "starting_structure": "a calculated one from the Open Quantum Materials Database"}, "ground_state": {"method": "r²SCAN", "program": "dft", "energy_above_hull_meV_per_atom": 24, "magnetic_order": "none"}, "notes_on_the_results": {"notes": ["On their own k-mesh, these sums have 0.83 states per eV and atom at the Fermi level."]}, "run_times": {"this_property": ["r²SCAN single point with band energies, 5 runs (4 atoms, 1,024 k-points): from 7 s (bands at 56 k-points) to 11 s (bands at 320 k-points) on 4 vCPUs (AMD EPYC), summing to 44 s.", "BoltzTraP2, band interpolation and Boltzmann transport, 3 runs (4 atoms, 4 bands): from 6 s (145 irreducible k-points) to 8 s (328 irreducible k-points) on 4 vCPUs (AMD EPYC), summing to 22 s.", "Together these used 4.4 vCPU-minutes."]}}